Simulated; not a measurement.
{"formula": "La2CoC", "space_group": "Immm", "property": "plasma frequency and Fermi velocity", "method": {"name": "r²SCAN+rVV10", "program": "The DFT code and BoltzTraP2 26.3.1", "known_error": "In our tests on 28 metals, its plasma frequencies missed the measured ones by 13% in the median and were mostly too high, most of all in the magnets Fe and FeSn, at 1.7 and 2.6 times the measured."}, "notes": ["BoltzTraP2 interpolated the bands from 504 irreducible k-points. The sums over the Fermi surface are at 300 K, without spin–orbit coupling. The plasma frequency is Drude's, unscreened. All electrons are taken to have one mean free path λ, which isn't calculated. Correlations that make electrons heavier are left out.", "These are the figures of the magnetic order that is given, and can change much with that order.", "The remaining notes are on the crystal's structure and ground state.", "r²SCAN puts the magnetic metals Cr, Fe and Co too low in energy beside many of their compounds, so one that has been made can seem unstable, most of all where that element is among its competing phases.", "r²SCAN+rVV10 can give a metal moments that are too large, or that the real one lacks, and can choose the wrong order."], "values": {"plasma_frequency_eV": 3.08, "rms_fermi_velocity_1e5_m_per_s": 3.33, "resistivity_times_mean_free_path_1e-16_ohm_m2": 19.2, "lowest_plasma_frequency_eV": 0.87, "highest_plasma_frequency_eV": 4.53, "resistivity_times_mean_free_path_along_best_axis_1e-16_ohm_m2": 9.73, "resistivity_times_mean_free_path_along_worst_axis_1e-16_ohm_m2": 133}, "structure": {"cell": {"a": 3.621, "b": 3.766, "c": 14.248}, "sites": [["La", "4i", 0, 0, 0.3756], ["Co", "2a", 0, 0, 0], ["C", "2b", 0, 0.5, 0.5]], "relaxed_in": "r²SCAN+rVV10", "starting_structure": "a calculated one from the Alexandria database"}, "ground_state": {"method": "r²SCAN+rVV10", "program": "dft", "energy_above_hull_meV_per_atom": 17, "magnetic_order": "antiferromagnetic"}, "notes_on_the_results": {"notes": ["The plasma frequency is 4.53 eV along a, 2.68 along b and 0.87 along c, with a root mean square of 3.08. On their own k-mesh, these sums have 0.80 states per eV and atom at the Fermi level.", "The resistivity times λ is 9.73 × 10⁻¹⁶ Ω m² along a, 21.9 along b and 133 along c, with a harmonic mean of 19.2."]}, "run_times": {"this_property": ["r²SCAN+rVV10 single point with band energies, 5 runs (8 atoms, 462 k-points, spin-polarised): from 27 s (bands at 84 k-points) to 37 s (bands at 200 k-points) on 16 vCPUs, summing to 2.7 min.", "BoltzTraP2, band interpolation and Boltzmann transport, 3 runs (8 atoms, 16 bands): from 4 s (84 irreducible k-points) to 7 s (504 irreducible k-points) on 4 vCPUs (AMD EPYC), summing to 16 s.", "Together these used 45 vCPU-minutes."]}}